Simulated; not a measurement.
{"formula": "Fr3NaMn2Cl8", "space_group": "P-3m1", "property": "refractive index and optical absorption", "method": {"name": "r²SCAN+U+rVV10 by independent particles, moved to HSE06's gap, without excitons, local fields, phonons or spin–orbit coupling", "program": "dft", "known_error": "We have no test on magnets, and in our tests on 54 other crystals with direct gaps over 1.2 eV, it missed the refractive index measured below the gap by 3% on average."}, "notes": ["In a magnet one shift for all transitions is crude, and those within an ion's own shell, which colour many such crystals, are missing.", "The onsets share the error of HSE06's gap. We have no test on such salts of divalent manganese, and in our tests on ten ionic halides without moments, to which it gave 4 to 6 eV, HSE06 was 1.1 to 2.6 eV narrower than the measured band gap.", "The remaining notes are on the crystal's structure and ground state.", "Nearly all the compounds of Fr from which the hull is built are copies of like elements' compounds, so a missing competing phase is likelier than usual.", "In our tests on five chlorides and bromides, the gap in r²SCAN with a U was up to 1.5 eV too narrow.", "r²SCAN+U+rVV10 can choose the wrong magnetic order, or give one to a crystal that really has none."], "values": {"refractive_index_at_long_wavelengths": 1.66, "electronic_permittivity": 2.76, "refractive_index_at_589_nm": 1.68, "refractive_index_at_589_nm_by_polarisation": {"across c": 1.67, "along c": 1.7}, "birefringence_at_long_wavelengths": 0.028, "birefringence_at_589_nm": 0.03, "abbe_number": 44, "onset_of_direct_absorption_at_1_per_μm_eV": 5.4, "onset_above_band_gap_eV": 0.11, "onset_of_direct_absorption_at_10_per_μm_eV": 6.72, "direct_absorption_at_589_nm_per_μm": 0, "efficiency_of_an_ideal_solar_cell_0.5_μm_thick_by_direct_absorption_percent": 0.0}, "structure": {"cell": {"a": 7.346, "c": 9.716}, "sites": [["Fr", "1a", 0, 0, 0], ["Fr", "2d", "1/3", "2/3", 0.372], ["Na", "1b", 0, 0, 0.5], ["Mn", "2d", "1/3", "2/3", 0.7875], ["Cl", "2d", "1/3", "2/3", 0.025], ["Cl", "6i", 0.1647, 0.8353, 0.6826]], "relaxed_in": "r²SCAN+U+rVV10 (U = 1.7 eV on Mn)", "starting_structure": "a guess, made by putting other elements into another crystal's structure, with its cell estimated from like compounds, by learned potentials and a fit to DFT's volumes"}, "ground_state": {"method": "r²SCAN+U+rVV10", "program": "dft", "energy_above_hull_meV_per_atom": 46, "magnetic_order": "antiferromagnetic"}, "notes_on_the_results": {"notes": ["Every transition is moved up by 0.74 eV, which makes the least direct gap 5.29 eV, as in HSE06. That is also its band gap.", "The transition across r²SCAN+U+rVV10's least direct gap, at Γ, is allowed: its Kane energy 2|p|²/m is 1.41 eV, as a mean over polarisations (2.1 across c and 0.00 along c). That is summed over the 2 transitions within about 0.03 eV of the lowest.", "Some polarisation reaches 1 per μm at 5.34 eV, and at 5.58 eV all of them do, a spread of 0.24 eV. By axis, it is first reached at 5.34 eV across c and 5.58 eV along c.", "Up to 12 eV, the mean ε₂, smoothed by 0.1 eV, has peaks of 2.4 at 7.0 eV, 3.4 at 9.0 eV and 3.5 at 10.8 eV."]}, "run_times": {"this_property": ["HSE06 single point with band energies (14 atoms, 18 k-points, bands at 2 k-points, spin-polarised): 59 s on 32 vCPUs (Intel Xeon).", "r²SCAN+U+rVV10 single point with independent-particle optics, 2 runs (14 atoms, 100 k-points, spin-polarised): 66 s (1 k-point for the optics, 53 empty bands) and 10 min (89 empty bands, k·p interpolation between the k-points) on 16 vCPUs (Intel Xeon).", "Together these used 3.5 vCPU-hours."]}}